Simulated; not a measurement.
{"formula": "MnTiSnO6", "space_group": "P4_2nm", "property": "band gap", "method": {"name": "HSE06, without phonons or spin–orbit coupling, but for the values that name the coupling", "program": "dft", "known_error": "In our tests on 44 magnetic insulators of 3d metals, HSE06 missed the measured gap, mostly an edge of absorption, by 0.7 eV on average, and was usually too wide."}, "notes": ["Whether the gap is direct is judged in the zone of the magnetic cell, which is twice as large as the crystal's primitive cell and folds its bands.", "Excitations within a partly filled d shell can absorb light far below this gap.", "That is with the moments along c, and is only an estimate, since a magnet's band edges may be other states in the two methods.", "The remaining notes are on the crystal's structure and ground state.", "r²SCAN+U can choose the wrong magnetic order, or give one to a crystal that really has none."], "values": {"band_gap_eV": 2.52, "gap_type": "direct", "least_direct_gap_eV": 2.52, "band_gap_with_spin_orbit_eV": 2.52, "sizes_of_the_largest_moments_within_atomic_spheres_μB": {"Mn": 2.65}}, "structure": {"cell": {"a": 4.589, "c": 9.057}, "sites": [["Mn", "2a", 0, 0, 0], ["Ti", "2a", 0, 0, 0.333], ["Sn", "2a", 0, 0, 0.6662], ["O", "4c", 0.1846, 0.1846, 0.1633], ["O", "4c", 0.1959, 0.1959, 0.8431], ["O", "4c", 0.2052, 0.2052, 0.4931]], "relaxed_in": "r²SCAN+U (U = 1.7 eV on Mn and 1.4 eV on Ti)", "starting_structure": "a calculated one from the Alexandria database"}, "ground_state": {"method": "r²SCAN+U", "program": "dft", "energy_above_hull_meV_per_atom": 44, "band_gap_eV": 1.43, "band_gap_with_spin_orbit_eV": 1.43, "magnetic_order": "antiferromagnetic"}, "notes_on_the_results": {"notes": ["Spin–orbit coupling doesn't change the gap in r²SCAN+U on this structure, and so is taken not to change HSE06's."]}, "run_times": {"this_property": ["HSE06 single point with band energies (36 atoms, 32 k-points, bands at 1 k-point, spin-polarised): 97 s on 32 vCPUs (AMD EPYC)."]}}